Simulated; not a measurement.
{"material": "amorphous ZnSnO₃", "defect": "B in place of Zn", "method": "These results are calculated by density functional theory, in the hybrid HSE06 unless a key names another functional. The film is modelled by 6 periodic cells, with no surface, which were chosen from 8 for a low energy and a wide gap. First the learned potential PET-MAD-S 1.6 quenched them from the melt at about 60 K/ps, with springs to keep hot anions from pairing. r²SCAN then aged each by keeping whichever of over 100 local disturbances lowered it, and r²SCAN+rVV10 relaxed it to zero stress. Plain r²SCAN then relaxed its atoms once more. Each site is a random Zn atom of a cell. The film only relaxes about the defect, and isn't melted or annealed with it, so an impurity that was there during growth may be bonded otherwise. Our plane-wave PAW DFT code relaxed each charge at fixed volume and spin, first in r²SCAN (500 eV) from distorted starts and from the neighbouring charges' structures, and then in HSE06 (450 eV) from the best of those, at the k-point (¼, ¼, ¼), with Γ too for the band edges. Spin–orbit coupling and zero-point motion are left out. Charged cells have Kumagai and Oba's correction, and vertical levels that of Gake et al., both in our own code, with the film's dielectric constants from perturbation theory in r²SCAN, at Γ in one to three of its cells.", "known_error": "In our tests, mostly on vacancies, H and main-group guests in oxides and nitrides, a site's thermodynamic level in HSE06 moved by 0.05 eV in VASP at the same structures (root mean square), by 0.2 in a cell four times as large, and by 0.2 with 60% more starts, which moved a mean of six sites by 0.1. Most hardly moved, and a few by 1 eV or more. Those starts moved HSE06's vertical levels by 0.4 eV, and formation energies in both HSE06 and r²SCAN by 0.2, apart from two sites in Si₃N₄. Where we compared them, HSE06's gaps of such cells lay from about 1.5 eV under measured ones (SiO₂ and AlN) to about 1 over (Nb₂O₅), so whether a level near an edge is in a real film's gap isn't settled.", "check_against_measurements": "In HSE06, eleven vertical levels in amorphous oxides were 0.9 eV from measured absorption, photoemission and detrapping energies (root mean square), which misses our bar of 0.6, though an absorption also has the attraction that these leave out. The error in a change was 1.2 eV, against 2.1 for predicting none. HSE06's thermodynamic levels in two silicate glasses failed against redox potentials in melts: under 80% of pairs were in order, and changes were worse than predicting none. A melt compensates each charge and these cells don't, and the errors follow the defect's charge, by about 1 eV for each unit.", "definitions": "A level is the Fermi level at which two relaxed charges are equal in energy, whatever barrier lies between them. A vertical level keeps the atoms of its first charge, and has no attraction between electron and hole. Each method's edges are its own highest filled and lowest empty levels of the same cell with nothing added. They can be tail states, and they and the film's own traps can lie on the miscoordinated atoms that a fast quench leaves. U is the level at which a charge gains an electron less that at which it loses one. It is given only at sites where every carrier is on or beside the defect, and the spin on the B changes in both steps with no bond between anions made or broken, so its mean needn't be the difference of the mean levels. A carrier counts as spread if under about half of it lies in a sphere of 15 atoms' volume. So small a cell can't hold a shallow, hydrogen-like state. A state with no unpaired electron is spin-restricted. Each method has its own state of each charge, which is the lowest that it found, except that one with a spread carrier has to be 0.7 eV lower to count, and one with a carrier trapped elsewhere 0.5 eV. Charges that weren't tried can be lower, as the film itself can trap further carriers. A bond is any contact within 0.45 Å of the covalent radii's sum that no third atom bridges at over 80°. Formation energies have the Fermi level at the method's own valence edge, and exchange atoms with α-rhombohedral B and hcp Zn. They leave out what the glass itself gained, where undoing the defect shows a gain. If the B held all the change, its formal valence would be the charge plus 2.", "charges_tried": ["+1", "0"], "sites": 6, "levels": [{"charges": "+1/0", "above_valence_edge_in_hse06_ev": null, "below_conduction_edge_in_hse06_ev": null, "above_valence_edge_by_site_in_hse06_ev": [null, null, null, null, null, null], "notes_on_hse06": ["At all 6 sites there is no value, as a carrier is spread over the cell at charge 0."]}], "states_in_hse06": [{"charge": "+1", "sites_where_it_is_the_lowest_of_the_charges_tried_somewhere_in_the_gap": 6, "sites_by_unpaired_electrons": {"0": 6}, "bonds_of_the_added_B": {"O": {"mean_number": 3.2, "mean_length_angstrom": 1.41}}, "formation_energy_in_r2scan_ev": {"mean": -2.87, "standard_deviation": 0.31, "sites": 6}}, {"charge": "0", "sites_by_where_its_carriers_lie": {"some spread over the cell": 6}, "sites_where_it_is_the_lowest_of_the_charges_tried_somewhere_in_the_gap": 0}], "film": {"cells": 6, "atoms_in_a_cell": {"O": 63, "Sn": 21, "Zn": 21}, "atoms_of_all_its_cells_by_number_of_bonds_in_r2scan": {"O": {"2": 3, "3": 251, "4": 124}, "Sn": {"4": 1, "5": 35, "6": 90}, "Zn": {"3": 5, "4": 87, "5": 31, "6": 3}}, "density_in_r2scan_rvv10_g_per_cm3": 6.31, "static_dielectric_constant_in_r2scan": 15.21, "electronic_dielectric_constant_in_r2scan": 4.31, "gap_in_hse06_ev": 2.5, "gap_in_r2scan_ev": 1.29, "cells_found_to_trap_one_hole_stably_with_nothing_added_in_hse06": "6 of 6", "level_of_that_hole_above_valence_edge_in_hse06_ev": {"mean": 0.72, "standard_deviation": 0.16, "sites": 6}, "cells_found_to_trap_one_electron_stably_with_nothing_added_in_hse06": "0 of 6"}, "run_times": ["a batch of r²SCAN relaxations in our DFT code, 42 runs (105 atoms): 14 to 814 s each on 16 vCPUs (AMD EPYC).", "a batch of r²SCAN single points in our DFT code, 6 runs (105 atoms): 11 to 14 s each on 16 vCPUs (AMD EPYC).", "a batch of HSE06 relaxations in our DFT code, 25 runs (105 atoms): 92 to 972 s each on 16 vCPUs (AMD EPYC).", "a batch of HSE06 single points in our DFT code, 6 runs (105 atoms): 33 to 40 s each on 16 vCPUs (AMD EPYC)."]}